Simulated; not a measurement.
{"formula": "AlN", "space_group": "P6_3mc", "property": "point defect", "of": {"defect": "interstitial As"}, "method": {"name": "HSE06 supercell at one k-point, with the atoms relaxed from where r²SCAN left them after a search in PBEsol, and corrected for its size, with r²SCAN's changes of energy in a larger supercell of 156 atoms", "program": "VASP 6.6.1, with our DFT code for the band gap and the permittivities, and pydefect 0.10.1 for the correction", "known_error": "This sort of defect wasn't checked systematically, but donors' levels deeper than 0.1 eV were 0.3 eV from measured ones on average, and anion vacancies' 0.5 eV; those tests had no larger supercell and no relaxation in the hybrid. This method failed a later check on impurities of many sorts, though it would have passed without the cases in Ge. It missed 11 of 52 measured levels, and we allowed at most a fifth. With each missed one put at a band edge, it was off by 17% of the gap on average, and a guess of mid-gap by 24%. That leaves out 54 more, which it hadn't settled or hadn't been run for. Of the 33 in hosts other than Ge it missed 2, and was off by 9%, against that guess's 24%."}, "notes": ["Charges from +5 to −3 were calculated, in a supercell of 64 atoms whose images lie 9.6 Å apart. There, at one mean-value k-point, away from Γ, VASP relaxed 30 defect structures with PBEsol, and then, with r²SCAN, the best at each charge that the defect held. A relaxation stops, often at its first step in the second functional, once it is predicted to gain under 4 meV more in the first or 8 meV in the second, and that gain is counted. One that runs out of steps may have up to 50 meV left. The size correction (after Kumagai and Oba) uses a static permittivity of 7.7 to 9.1 by axis.", "Each charge's spin was chosen at a k-point that splits degenerate levels, and in PBEsol unless another came close there, so a higher one may be the true one. Only its likeliest places were calculated, so a lower one may have been missed. Only the nearest neighbours are listed, so longer bonds may be left out.", "The remaining notes are on the crystal's structure and ground state.", "The gap in r²SCAN is typically 20 to 30% too narrow, by our tests."], "caution": "Some of these results are doubtful; see the notes after them.", "structure": {"cell": {"a": 3.107, "c": 4.979}, "sites": [["Al", "2b", "1/3", "2/3", 0], ["N", "2b", "1/3", "2/3", 0.3816]], "relaxed_in": "r²SCAN", "starting_structure": "a measured one from the Crystallography Open Database"}, "values": {"host_band_gap_eV": 5.6, "stable_charges": null, "transition_levels": [{"charges": "+5/+3", "above_valence_band_eV": 0.64, "below_conduction_band_eV": 4.96}, {"charges": "+3/+2", "above_valence_band_eV": 2.09, "below_conduction_band_eV": 3.51}, {"charges": "+2/0", "above_valence_band_eV": null, "below_conduction_band_eV": null}, {"charges": "0/-1", "above_valence_band_eV": 3.37, "below_conduction_band_eV": 2.23}]}, "ground_state": {"method": "r²SCAN", "program": "our DFT code", "energy_above_hull_meV_per_atom": 0, "magnetic_order": "none"}, "notes_on_the_results": {"notes": ["VASP then relaxed the perfect cell and ten of the defect's structures in HSE06, on the same lattice. The perfect cell's atoms hardly moved. The valence-band top is the perfect cell's highest level, moved by r²SCAN's step from its k-point to the true top, and the gap of 5.6 eV is HSE06's by our DFT code.", "The study in r²SCAN has these doubts. At a charge of +1 the search missed a lower structure, that of the next charge, so its energy and levels aren't settled. The hybrid started only from its structures, so a level beside a charge of +1 isn't settled here either.", "With r²SCAN, VASP also relaxed the states that are stable or nearly so in a larger supercell, of 156 atoms whose images lie 12.3 Å apart, and corrected them likewise. That changed their energies by −0.58 eV at +5, −0.46 eV at +4, −0.26 eV at +3, −0.15 eV at +2, −0.16 eV at +1, +0.04 eV at 0, +0.15 eV at −1 and +0.40 eV at −3. HSE06 wasn't run in that cell, and its energies at those charges are given the same changes. A still larger cell might move a level by up to as much again, either way.", "As the Fermi level rises through the gap, the defect's charge seems to go from +5 to +3, then +2, then 0, then −1. (+5/+3) lies 0.64 eV above the valence-band top and 4.96 eV below the conduction-band bottom. It takes more than one electron at once (negative U), and there the charge +4 lies 0.68 eV higher. (+3/+2) lies 2.09 eV above the valence-band top and 3.51 eV below the conduction-band bottom. (+2/0) isn't settled, and came out 2.12 eV above the valence-band top and 3.48 eV below the conduction-band bottom. It takes more than one electron at once (negative U), and there the charge +1 lies 0.34 eV higher. (0/−1) lies 3.37 eV above the valence-band top and 2.23 eV below the conduction-band bottom.", "Counting from the valence-band top, the study from r²SCAN's energies, in the same gap, has (+5/+3) at 0.64 eV; (+3/+2) at 2.00 eV; (+2/0) at 2.25 eV; (0/−1) at 3.53 eV. Not all of that study's levels are settled.", "At a charge of −1, it has 1 N at 1.87 Å and 2 Al at 2.22 to 2.26 Å, and one N atom has moved 1.3 Å away from it. At a charge of 0, with one unpaired electron and 53% of the atoms' spin on one As, it has 1 N at 1.80 Å, and one N atom has moved 1.2 Å away from it. At a charge of +2, with one unpaired electron and 46% of the atoms' spin on one As, it has 1 N at 1.80 Å, and one Al atom has moved 1.1 Å away from it. At a charge of +3, it has 3 N at 1.80 to 2.15 Å, and one Al atom has moved 0.9 Å away from it. At a charge of +5, it has 4 N at 1.78 to 1.82 Å, and one Al atom has moved 1.8 Å away from it.", "At a charge of −3 it can rearrange, but the best such structure that was found misses being stable by 0.12 eV where it comes nearest: it has 4 Al at 2.13 to 2.30 Å and 1 N at 2.51 Å, and one N atom has moved 2.0 Å away from it.", "The defect's own relaxation in HSE06 gained 0.01 eV at +5, 0.03 eV at +4, 0.04 eV at +3, 0.02 eV at +2, 0.03 eV at +1, 0.01 eV at 0, 0.01 eV at −1, 0.01 eV at −2 and 0.02 eV at −3.", "The following capture's numbers are only for information, and aren't settled, since one of its two states isn't counted as stable. At a charge of +2 the defect can capture an electron from the conduction-band bottom, which frees 3.14 eV. The atoms then rearrange, by 21.8 amu^½ Å in mass-weighted distance, and give 0.32 eV to phonons, so the emission peaks at 2.81 eV. Of that relaxation, 0.27 eV is the correction for the cell's size, mostly for the ions' polarisation beyond it. The motion and its forces are only those within the cell. An atom moves by 1.5 Å or more, so that distance is too long if a like site lies nearer. They relax too little within the cell for the phonons' energy to be told from noise, but by a classical estimate the band is 0.30 eV wide at half its height at 300 K. As it came, that energy is 285 meV, for a Huang–Rhys factor of 1.1, which is only for information. The two states' parabolas cross 6.1 eV up, which is the classical barrier to capture without light. Any error in HSE06's gap passes into these energies. This capture is at the level (+2/+1), 2.46 eV above the valence-band top and 3.14 eV below the conduction-band bottom. That isn't among the levels above, since the state at a charge of +1 misses being stable by 0.34 eV where it comes nearest. In that state, it has 2 N at 1.82 to 2.07 Å, and one N atom has moved 0.8 Å off its site.", "At a charge of +5 the correction for the cell's size is 7.9 eV. It takes the charge as a point, and hasn't been tested here at so high a charge, so what rests on that state is less sure than usual.", "HSE06 often makes so wide a gap too narrow, by a few tenths of an eV or, in the widest, by over 2 eV, so levels may lie further from one edge or both than is given, and one just inside the true gap may be missed.", "This defect has no settled list of stable charges in r²SCAN, HSE06 or DD-RSH-CAM, so the functionals aren't compared on those, or on whether it has donor or acceptor levels. Of the levels that can be compared, (+5/+3) differs most: r²SCAN, HSE06 and DD-RSH-CAM put it 11%, 11% and 21% of the way up their gaps, and differ by 10% of the gap. Levels that aren't settled in r²SCAN, HSE06 or DD-RSH-CAM are left out of this comparison, and the functionals may differ more on those. These results aren't independent: each hybrid starts from r²SCAN's structures and spins and tries no other charge, and r²SCAN takes HSE06's band edges.", "Across a series of dopants between the atoms in this crystal, r²SCAN, HSE06 and DD-RSH-CAM mostly agree on the trend of the levels that all three give as values. Among 12 dopants, 110 pairs of those levels have the same charges and lie at least 5% of the gap apart in some functional, and all three put 99 of these pairs in the same order. That leaves out any level that one of them doesn't settle, on which they may agree less. On whether a dopant can turn positive, negative, both or neither anywhere in the gap, they agree for 7 of the 10 whose stable charges all three give.", "The remaining notes are on the crystal's structure and ground state.", "Only estimates put some other structures of this formula higher, so one may still be lower. They rest partly on a stored DFT result in our DFT code's r²SCAN, and partly on structures that a learned potential relaxed, and DFT didn't."]}, "run_times": {"this_property": ["Our DFT code, r²SCAN single point (4 atoms, 320 k-points): 4 s on 4 vCPUs (AMD EPYC).", "Our DFT code, HSE06 single point (4 atoms, 144 k-points): 3 s on 16 vCPUs (AMD EPYC).", "Our DFT code, r²SCAN single point with band energies (4 atoms, 600 k-points, bands at 4 k-points): 4 s on 4 vCPUs (AMD EPYC).", "Our DFT code, r²SCAN DFPT Γ-point phonons, permittivity and Born charges with their ground state (4 atoms, 320 k-points, further k-points of its own for the field's response): 8 s on 4 vCPUs (Intel Xeon).", "pydefect, finite-size charge corrections, 61 runs: 2 to 4 s each on 4 vCPUs, summing to 2.5 min.", "Its runs, timed or not, include those on the perfect crystal, and the semilocal search for the defect's structures."]}}